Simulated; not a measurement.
{"series": "Added O atoms in amorphous In–Ga–Zn oxides with Ga:Zn = 2:1", "what_changes": "In's share of the cations, and the rate of cooling where the members' names differ in it", "about": "These values are gathered from the members' own records, and the series may have further members that aren't given here. A pair of members is compared in the methods that have both. The methods disagree on it if two put it in opposite orders, each by more than any stated margin, and it's otherwise too close to tell if one is within that margin. Signs are counted likewise. A percentage is null where the mean size is within the margin. Agreement between methods doesn't show that they're right.", "quantities": [{"quantity": "the mean over sites of the barrier of the lowest hop found at charge −2 (the spare oxide ion moves on), in eV", "methods_and_checks": ["Plane-wave PAW DFT in our DFT code, in periodic amorphous cells of about 72 metal atoms that a learned potential quenched and r²SCAN relaxed. r²SCAN found the structures, and the hybrids are single points there. DD-PBE0 has 1/ε∞ of exact exchange, and HISS is a double range-separated hybrid. Each site is an O that was chosen at random, apart from its cell's others. \"HSE06, relaxed\" is no single point, but has each structure converged again in HSE06. At each charge DFT relaxed starting structures about the site. Where a first round of those gave a form of the wanted sort, with an even number of electrons, a learned potential proposed more. The lowest form of that sort was taken, which needn't be the lowest in the cell. Where hops were searched, it then settled, step by step, into any lower minimum that it reaches with its charge kept, either over less than 0.2 eV or, if that minimum is no hop away, by a way no higher than its lowest hop. The film wasn't annealed about it. At −2 the added O is an oxide ion like the rest, and is taken to be the one that is left over when all O are matched to the perfect film's sites by the least movement. At 0 two O are bonded, as a peroxide. The first starts lay within about 3.5 Å of the chosen O, and were followed wherever they relaxed to. The charge −1, which has one hole within 4.2 Å of the added O, was searched from their forms. A single hole counts as trapped if two atoms have at least 0.45 of its spin in r²SCAN, by Hirshfeld's moments. r²SCAN tends to spread a hole, and to distort the film too little about it. It may find none where a hybrid would, and the hybrids' single points may bind one too weakly. That, or a missed form, would make the correlation energy U too low. So a hole was also relaxed in HSE06 directly, with the metals pushed back from one O near the defect, and the spin set there. It began from r²SCAN's lowest minimum, or from the form with no hole, and r²SCAN's starts may include its result. In \"HSE06, relaxed\", levels and comparisons between sites take the lower of the two forms, unless that hole went over 4.2 Å away. Where it's over 0.1 eV the lower, those comparisons leave out the other methods' values that involve this charge, as a film's means always do. They leave out those values in every method where HSE06's hole didn't stay at the defect, and r²SCAN's lies over 0.2 eV above one that spread or went elsewhere. A hop moves the defect by over 1.5 Å, or changes which anions are bonded to each other. It keeps its charge all the way, and in r²SCAN has a barrier back of at least 0.15 eV. Ways on which the charge leaves for a band weren't aimed at, and don't count. An oxide ion often moves by pushing on the next, so any O within 3 Å of it may make that move. But where the spare's own place moves no more than 1.5 Å, it's called a rearrangement, and isn't ranked among the ion's hops. A peroxide's paths were searched without spin, so a lower one on which its two holes part would be missed. A hop's barrier is r²SCAN's highest saddle over the start, with no zero-point energy or correction for images. Where it has several, those within 0.1 eV of that one were tested too, and some lower ones, as where its prefactor is large. So was every saddle at which a peroxide's bond is over 1.6 Å long, or shared with a third O, as the hybrids raise those. Its rate adds the waiting time over any of them that lengthens the wait by a quarter or more in some method. An untested one may still be the slowest. A rate is along that one way, and counts no time in any minimum but the start. A hop's end may fall further. A single hop may be undone, so these aren't the activation energies of diffusion. A hop is a site's lowest of its sort in r²SCAN, even where the defect would sooner ionise. A site has no value where none of that sort was converged, and may have none where its search suggests a lower one, so those that have one needn't be typical. Nor has it one in a method in which the hop is shallow, with a filled level at its start or a counted saddle over the conduction edge or within 0.3 eV of it. Of a site's hops that end with the same sort of bonds among anions, only the lowest counts, and none does where a lower way was left unjoined. Two sites that lead to one form and hop count once. The methods share their sites, so they can agree on a difference that is only the sites' scatter. At 14 sites of seven such defects in two compositions, r²SCAN's search was repeated with about twice the starts and paths. Two, of F and Cl in an O's place, found lower starts and hadn't ended. Of the others' 14 lowest barriers, eight stayed within 0.05 eV, and six fell, by 3 to 23%, so a lower hop is often missed. Converged again in cells four times as large, in r²SCAN at the lower cutoff, 13 barriers moved by 0.06 eV (root mean square; 4% of their mean), and one of them by about 20%. Another, which moves 26 atoms, didn't converge there. At the same structures, 94 r²SCAN barriers, none of them O₂'s, differed in VASP by 0.05 eV (root mean square; 4% of their mean), and the oxide ion's by 9%. Against the RPA at the same structures, 131 barriers of F, Cl, N₂ and the oxide ion differed by 8% in r²SCAN, 4% in HSE06, 5% in DD-PBE0 and 14% in HISS (root mean squares, over their mean of 1.3 eV). But 31 of a peroxide were on average 5% under the RPA's in r²SCAN, and 28% over it in HSE06, 33% in DD-PBE0 and 55% in HISS. These defects' prefactors weren't tested, and nor was the harmonic approximation. We know of no measured barrier or rate that is surely this defect's, so these values are unchecked."], "members": [{"member": "In:Ga:Zn = 0:2:1, cooled at 10 K/ps", "note": "Over 13 of 16 sites, with a standard error of about 0.11.", "r²SCAN": 0.92, "HSE06": 0.96, "DD-PBE0": 0.98, "HISS": 1.01, "HSE06, relaxed": 0.96}, {"member": "In:Ga:Zn = 1:2:1, cooled at 10 K/ps", "note": "Over 14 of 16 sites, with a standard error of about 0.10. At 1 of them, in some method and with electrons at the conduction edge, the defect may sooner change its charge.", "r²SCAN": 0.81, "HSE06": 0.87, "DD-PBE0": 0.89, "HISS": 0.97, "HSE06, relaxed": 0.87}, {"member": "In:Ga:Zn = 3:2:1, cooled at 10 K/ps", "note": "Over 12 of 16 sites, with a standard error of about 0.11. At 4 of them, in some method and with electrons at the conduction edge, the defect may sooner change its charge.", "r²SCAN": 0.79, "HSE06": 0.84, "DD-PBE0": 0.85, "HISS": 0.92, "HSE06, relaxed": 0.83}], "agreement": {"margin": 0.15, "all methods": {"on_each_member's_sign": {"agree": 3, "disagree": 0}, "on_each_pair's_order": {"agree": 0, "disagree": 0, "too_close_to_tell": 3}}, "HSE06 against r²SCAN": {"on_each_member's_sign": {"agree": 3, "disagree": 0}, "on_each_pair's_order": {"agree": 0, "disagree": 0, "too_close_to_tell": 3}, "mean_difference": 0.05, "mean_absolute_difference_as_percent_of_the_mean_size": 6.0, "mean_absolute_difference_in_changes_between_members_as_percent_of_their_mean_size": null}, "DD-PBE0 against r²SCAN": {"on_each_member's_sign": {"agree": 3, "disagree": 0}, "on_each_pair's_order": {"agree": 0, "disagree": 0, "too_close_to_tell": 3}, "mean_difference": 0.0667, "mean_absolute_difference_as_percent_of_the_mean_size": 7.9, "mean_absolute_difference_in_changes_between_members_as_percent_of_their_mean_size": null}, "HISS against r²SCAN": {"on_each_member's_sign": {"agree": 3, "disagree": 0}, "on_each_pair's_order": {"agree": 0, "disagree": 0, "too_close_to_tell": 3}, "mean_difference": 0.127, "mean_absolute_difference_as_percent_of_the_mean_size": 15.1, "mean_absolute_difference_in_changes_between_members_as_percent_of_their_mean_size": null}, "HSE06, relaxed against r²SCAN": {"on_each_member's_sign": {"agree": 3, "disagree": 0}, "on_each_pair's_order": {"agree": 0, "disagree": 0, "too_close_to_tell": 3}, "mean_difference": 0.0467, "mean_absolute_difference_as_percent_of_the_mean_size": 5.6, "mean_absolute_difference_in_changes_between_members_as_percent_of_their_mean_size": null}}}, {"quantity": "the mean over sites of log10 of the rate per second of the lowest hop found at charge −2 (the spare oxide ion moves on), at 400 °C", "methods_and_checks": ["Plane-wave PAW DFT in our DFT code, in periodic amorphous cells of about 72 metal atoms that a learned potential quenched and r²SCAN relaxed. r²SCAN found the structures, and the hybrids are single points there. DD-PBE0 has 1/ε∞ of exact exchange, and HISS is a double range-separated hybrid. Each site is an O that was chosen at random, apart from its cell's others. \"HSE06, relaxed\" is no single point, but has each structure converged again in HSE06. At each charge DFT relaxed starting structures about the site. Where a first round of those gave a form of the wanted sort, with an even number of electrons, a learned potential proposed more. The lowest form of that sort was taken, which needn't be the lowest in the cell. Where hops were searched, it then settled, step by step, into any lower minimum that it reaches with its charge kept, either over less than 0.2 eV or, if that minimum is no hop away, by a way no higher than its lowest hop. The film wasn't annealed about it. At −2 the added O is an oxide ion like the rest, and is taken to be the one that is left over when all O are matched to the perfect film's sites by the least movement. At 0 two O are bonded, as a peroxide. The first starts lay within about 3.5 Å of the chosen O, and were followed wherever they relaxed to. The charge −1, which has one hole within 4.2 Å of the added O, was searched from their forms. A single hole counts as trapped if two atoms have at least 0.45 of its spin in r²SCAN, by Hirshfeld's moments. r²SCAN tends to spread a hole, and to distort the film too little about it. It may find none where a hybrid would, and the hybrids' single points may bind one too weakly. That, or a missed form, would make the correlation energy U too low. So a hole was also relaxed in HSE06 directly, with the metals pushed back from one O near the defect, and the spin set there. It began from r²SCAN's lowest minimum, or from the form with no hole, and r²SCAN's starts may include its result. In \"HSE06, relaxed\", levels and comparisons between sites take the lower of the two forms, unless that hole went over 4.2 Å away. Where it's over 0.1 eV the lower, those comparisons leave out the other methods' values that involve this charge, as a film's means always do. They leave out those values in every method where HSE06's hole didn't stay at the defect, and r²SCAN's lies over 0.2 eV above one that spread or went elsewhere. A hop moves the defect by over 1.5 Å, or changes which anions are bonded to each other. It keeps its charge all the way, and in r²SCAN has a barrier back of at least 0.15 eV. Ways on which the charge leaves for a band weren't aimed at, and don't count. An oxide ion often moves by pushing on the next, so any O within 3 Å of it may make that move. But where the spare's own place moves no more than 1.5 Å, it's called a rearrangement, and isn't ranked among the ion's hops. A peroxide's paths were searched without spin, so a lower one on which its two holes part would be missed. A hop's barrier is r²SCAN's highest saddle over the start, with no zero-point energy or correction for images. Where it has several, those within 0.1 eV of that one were tested too, and some lower ones, as where its prefactor is large. So was every saddle at which a peroxide's bond is over 1.6 Å long, or shared with a third O, as the hybrids raise those. Its rate adds the waiting time over any of them that lengthens the wait by a quarter or more in some method. An untested one may still be the slowest. A rate is along that one way, and counts no time in any minimum but the start. A hop's end may fall further. A single hop may be undone, so these aren't the activation energies of diffusion. A hop is a site's lowest of its sort in r²SCAN, even where the defect would sooner ionise. A site has no value where none of that sort was converged, and may have none where its search suggests a lower one, so those that have one needn't be typical. Nor has it one in a method in which the hop is shallow, with a filled level at its start or a counted saddle over the conduction edge or within 0.3 eV of it. Of a site's hops that end with the same sort of bonds among anions, only the lowest counts, and none does where a lower way was left unjoined. Rates are from harmonic transition-state theory with quantum modes and no thermal expansion, times Skodje and Truhlar's tunnelling factor for a parabolic barrier. A prefactor is one saddle's rate divided by exp(−barrier/kT), so it includes the zero-point energy, which the barrier leaves out. Every method's rate has r²SCAN's prefactor, in which any other mode within 15 cm⁻¹ of zero counts as 15. Two sites that lead to one form and hop count once. The methods share their sites, so they can agree on a difference that is only the sites' scatter. At 14 sites of seven such defects in two compositions, r²SCAN's search was repeated with about twice the starts and paths. Two, of F and Cl in an O's place, found lower starts and hadn't ended. Of the others' 14 lowest barriers, eight stayed within 0.05 eV, and six fell, by 3 to 23%, so a lower hop is often missed. Converged again in cells four times as large, in r²SCAN at the lower cutoff, 13 barriers moved by 0.06 eV (root mean square; 4% of their mean), and one of them by about 20%. Another, which moves 26 atoms, didn't converge there. At the same structures, 94 r²SCAN barriers, none of them O₂'s, differed in VASP by 0.05 eV (root mean square; 4% of their mean), and the oxide ion's by 9%. Against the RPA at the same structures, 131 barriers of F, Cl, N₂ and the oxide ion differed by 8% in r²SCAN, 4% in HSE06, 5% in DD-PBE0 and 14% in HISS (root mean squares, over their mean of 1.3 eV). But 31 of a peroxide were on average 5% under the RPA's in r²SCAN, and 28% over it in HSE06, 33% in DD-PBE0 and 55% in HISS. These defects' prefactors weren't tested, and nor was the harmonic approximation. We know of no measured barrier or rate that is surely this defect's, so these values are unchecked."], "members": [{"member": "In:Ga:Zn = 0:2:1, cooled at 10 K/ps", "note": "Over 13 of 16 sites, with a standard error of about 0.72.", "r²SCAN": 6.5, "HSE06": 6.2, "DD-PBE0": 6.0, "HISS": 5.7, "HSE06, relaxed": 6.2}, {"member": "In:Ga:Zn = 1:2:1, cooled at 10 K/ps", "note": "Over 14 of 16 sites, with a standard error of about 0.64. At 1 of them, in some method and with electrons at the conduction edge, the defect may sooner change its charge.", "r²SCAN": 7.3, "HSE06": 6.9, "DD-PBE0": 6.7, "HISS": 6.1, "HSE06, relaxed": 6.9}, {"member": "In:Ga:Zn = 3:2:1, cooled at 10 K/ps", "note": "Over 12 of 16 sites, with a standard error of about 0.69. At 4 of them, in some method and with electrons at the conduction edge, the defect may sooner change its charge.", "r²SCAN": 7.0, "HSE06": 6.6, "DD-PBE0": 6.6, "HISS": 6.0, "HSE06, relaxed": 6.7}], "agreement": {"margin": 1.01, "all methods": {"on_each_member's_sign": {"agree": 3, "disagree": 0}, "on_each_pair's_order": {"agree": 0, "disagree": 0, "too_close_to_tell": 3}}, "HSE06 against r²SCAN": {"on_each_member's_sign": {"agree": 3, "disagree": 0}, "on_each_pair's_order": {"agree": 0, "disagree": 0, "too_close_to_tell": 3}, "mean_difference": -0.367, "mean_absolute_difference_as_percent_of_the_mean_size": 5.3, "mean_absolute_difference_in_changes_between_members_as_percent_of_their_mean_size": null}, "DD-PBE0 against r²SCAN": {"on_each_member's_sign": {"agree": 3, "disagree": 0}, "on_each_pair's_order": {"agree": 0, "disagree": 0, "too_close_to_tell": 3}, "mean_difference": -0.5, "mean_absolute_difference_as_percent_of_the_mean_size": 7.2, "mean_absolute_difference_in_changes_between_members_as_percent_of_their_mean_size": null}, "HISS against r²SCAN": {"on_each_member's_sign": {"agree": 3, "disagree": 0}, "on_each_pair's_order": {"agree": 0, "disagree": 0, "too_close_to_tell": 3}, "mean_difference": -1.0, "mean_absolute_difference_as_percent_of_the_mean_size": 14.4, "mean_absolute_difference_in_changes_between_members_as_percent_of_their_mean_size": null}, "HSE06, relaxed against r²SCAN": {"on_each_member's_sign": {"agree": 3, "disagree": 0}, "on_each_pair's_order": {"agree": 0, "disagree": 0, "too_close_to_tell": 3}, "mean_difference": -0.333, "mean_absolute_difference_as_percent_of_the_mean_size": 4.8, "mean_absolute_difference_in_changes_between_members_as_percent_of_their_mean_size": null}}}, {"quantity": "the mean over sites of the barrier of the lowest hop found at charge 0 (the O–O bond passes to another pair of O), in eV", "methods_and_checks": ["Plane-wave PAW DFT in our DFT code, in periodic amorphous cells of about 72 metal atoms that a learned potential quenched and r²SCAN relaxed. r²SCAN found the structures, and the hybrids are single points there. DD-PBE0 has 1/ε∞ of exact exchange, and HISS is a double range-separated hybrid. Each site is an O that was chosen at random, apart from its cell's others. \"HSE06, relaxed\" is no single point, but has each structure converged again in HSE06. At each charge DFT relaxed starting structures about the site. Where a first round of those gave a form of the wanted sort, with an even number of electrons, a learned potential proposed more. The lowest form of that sort was taken, which needn't be the lowest in the cell. Where hops were searched, it then settled, step by step, into any lower minimum that it reaches with its charge kept, either over less than 0.2 eV or, if that minimum is no hop away, by a way no higher than its lowest hop. The film wasn't annealed about it. At −2 the added O is an oxide ion like the rest, and is taken to be the one that is left over when all O are matched to the perfect film's sites by the least movement. At 0 two O are bonded, as a peroxide. The first starts lay within about 3.5 Å of the chosen O, and were followed wherever they relaxed to. The charge −1, which has one hole within 4.2 Å of the added O, was searched from their forms. A single hole counts as trapped if two atoms have at least 0.45 of its spin in r²SCAN, by Hirshfeld's moments. r²SCAN tends to spread a hole, and to distort the film too little about it. It may find none where a hybrid would, and the hybrids' single points may bind one too weakly. That, or a missed form, would make the correlation energy U too low. So a hole was also relaxed in HSE06 directly, with the metals pushed back from one O near the defect, and the spin set there. It began from r²SCAN's lowest minimum, or from the form with no hole, and r²SCAN's starts may include its result. In \"HSE06, relaxed\", levels and comparisons between sites take the lower of the two forms, unless that hole went over 4.2 Å away. Where it's over 0.1 eV the lower, those comparisons leave out the other methods' values that involve this charge, as a film's means always do. They leave out those values in every method where HSE06's hole didn't stay at the defect, and r²SCAN's lies over 0.2 eV above one that spread or went elsewhere. A hop moves the defect by over 1.5 Å, or changes which anions are bonded to each other. It keeps its charge all the way, and in r²SCAN has a barrier back of at least 0.15 eV. Ways on which the charge leaves for a band weren't aimed at, and don't count. An oxide ion often moves by pushing on the next, so any O within 3 Å of it may make that move. But where the spare's own place moves no more than 1.5 Å, it's called a rearrangement, and isn't ranked among the ion's hops. A peroxide's paths were searched without spin, so a lower one on which its two holes part would be missed. A hop's barrier is r²SCAN's highest saddle over the start, with no zero-point energy or correction for images. Where it has several, those within 0.1 eV of that one were tested too, and some lower ones, as where its prefactor is large. So was every saddle at which a peroxide's bond is over 1.6 Å long, or shared with a third O, as the hybrids raise those. Its rate adds the waiting time over any of them that lengthens the wait by a quarter or more in some method. An untested one may still be the slowest. A rate is along that one way, and counts no time in any minimum but the start. A hop's end may fall further. A single hop may be undone, so these aren't the activation energies of diffusion. A hop is a site's lowest of its sort in r²SCAN, even where the defect would sooner ionise. A site has no value where none of that sort was converged, and may have none where its search suggests a lower one, so those that have one needn't be typical. Nor has it one in a method in which the hop is shallow, with a filled level at its start or a counted saddle over the conduction edge or within 0.3 eV of it. Of a site's hops that end with the same sort of bonds among anions, only the lowest counts, and none does where a lower way was left unjoined. Two sites that lead to one form and hop count once. The methods share their sites, so they can agree on a difference that is only the sites' scatter. At 14 sites of seven such defects in two compositions, r²SCAN's search was repeated with about twice the starts and paths. Two, of F and Cl in an O's place, found lower starts and hadn't ended. Of the others' 14 lowest barriers, eight stayed within 0.05 eV, and six fell, by 3 to 23%, so a lower hop is often missed. Converged again in cells four times as large, in r²SCAN at the lower cutoff, 13 barriers moved by 0.06 eV (root mean square; 4% of their mean), and one of them by about 20%. Another, which moves 26 atoms, didn't converge there. At the same structures, 94 r²SCAN barriers, none of them O₂'s, differed in VASP by 0.05 eV (root mean square; 4% of their mean), and the oxide ion's by 9%. Against the RPA at the same structures, 131 barriers of F, Cl, N₂ and the oxide ion differed by 8% in r²SCAN, 4% in HSE06, 5% in DD-PBE0 and 14% in HISS (root mean squares, over their mean of 1.3 eV). But 31 of a peroxide were on average 5% under the RPA's in r²SCAN, and 28% over it in HSE06, 33% in DD-PBE0 and 55% in HISS. These defects' prefactors weren't tested, and nor was the harmonic approximation. We know of no measured barrier or rate that is surely this defect's, so these values are unchecked."], "members": [{"member": "In:Ga:Zn = 0:2:1, cooled at 10 K/ps", "note": "Over 16 of 16 sites, with a standard error of about 0.06. At 16 of them, in some method and with electrons at the conduction edge, the defect may sooner change its charge.", "r²SCAN": 1.03, "HSE06": 1.39, "DD-PBE0": 1.51, "HISS": 1.68, "HSE06, relaxed": 1.39}, {"member": "In:Ga:Zn = 1:2:1, cooled at 10 K/ps", "note": "Over 15 of 16 sites, with a standard error of about 0.07. At 15 of them, in some method and with electrons at the conduction edge, the defect may sooner change its charge.", "r²SCAN": 1.13, "HSE06": 1.55, "DD-PBE0": 1.65, "HISS": 1.92, "HSE06, relaxed": 1.55}, {"member": "In:Ga:Zn = 3:2:1, cooled at 10 K/ps", "note": "Over 16 of 16 sites, with a standard error of about 0.07. At 16 of them, in some method and with electrons at the conduction edge, the defect may sooner change its charge.", "r²SCAN": 1.06, "HSE06": 1.45, "DD-PBE0": 1.5, "HISS": 1.78, "HSE06, relaxed": 1.46}], "agreement": {"margin": 0.11, "all methods": {"on_each_member's_sign": {"agree": 3, "disagree": 0}, "on_each_pair's_order": {"agree": 0, "disagree": 0, "too_close_to_tell": 3}}, "HSE06 against r²SCAN": {"on_each_member's_sign": {"agree": 3, "disagree": 0}, "on_each_pair's_order": {"agree": 0, "disagree": 0, "too_close_to_tell": 3}, "mean_difference": 0.39, "mean_absolute_difference_as_percent_of_the_mean_size": 36.3, "mean_absolute_difference_in_changes_between_members_as_percent_of_their_mean_size": null}, "DD-PBE0 against r²SCAN": {"on_each_member's_sign": {"agree": 3, "disagree": 0}, "on_each_pair's_order": {"agree": 0, "disagree": 0, "too_close_to_tell": 3}, "mean_difference": 0.48, "mean_absolute_difference_as_percent_of_the_mean_size": 44.7, "mean_absolute_difference_in_changes_between_members_as_percent_of_their_mean_size": null}, "HISS against r²SCAN": {"on_each_member's_sign": {"agree": 3, "disagree": 0}, "on_each_pair's_order": {"agree": 0, "disagree": 0, "too_close_to_tell": 3}, "mean_difference": 0.72, "mean_absolute_difference_as_percent_of_the_mean_size": 67.1, "mean_absolute_difference_in_changes_between_members_as_percent_of_their_mean_size": null}, "HSE06, relaxed against r²SCAN": {"on_each_member's_sign": {"agree": 3, "disagree": 0}, "on_each_pair's_order": {"agree": 0, "disagree": 0, "too_close_to_tell": 3}, "mean_difference": 0.393, "mean_absolute_difference_as_percent_of_the_mean_size": 36.6, "mean_absolute_difference_in_changes_between_members_as_percent_of_their_mean_size": null}}}, {"quantity": "the mean over sites of log10 of the rate per second of the lowest hop found at charge 0 (the O–O bond passes to another pair of O), at 400 °C", "methods_and_checks": ["Plane-wave PAW DFT in our DFT code, in periodic amorphous cells of about 72 metal atoms that a learned potential quenched and r²SCAN relaxed. r²SCAN found the structures, and the hybrids are single points there. DD-PBE0 has 1/ε∞ of exact exchange, and HISS is a double range-separated hybrid. Each site is an O that was chosen at random, apart from its cell's others. \"HSE06, relaxed\" is no single point, but has each structure converged again in HSE06. At each charge DFT relaxed starting structures about the site. Where a first round of those gave a form of the wanted sort, with an even number of electrons, a learned potential proposed more. The lowest form of that sort was taken, which needn't be the lowest in the cell. Where hops were searched, it then settled, step by step, into any lower minimum that it reaches with its charge kept, either over less than 0.2 eV or, if that minimum is no hop away, by a way no higher than its lowest hop. The film wasn't annealed about it. At −2 the added O is an oxide ion like the rest, and is taken to be the one that is left over when all O are matched to the perfect film's sites by the least movement. At 0 two O are bonded, as a peroxide. The first starts lay within about 3.5 Å of the chosen O, and were followed wherever they relaxed to. The charge −1, which has one hole within 4.2 Å of the added O, was searched from their forms. A single hole counts as trapped if two atoms have at least 0.45 of its spin in r²SCAN, by Hirshfeld's moments. r²SCAN tends to spread a hole, and to distort the film too little about it. It may find none where a hybrid would, and the hybrids' single points may bind one too weakly. That, or a missed form, would make the correlation energy U too low. So a hole was also relaxed in HSE06 directly, with the metals pushed back from one O near the defect, and the spin set there. It began from r²SCAN's lowest minimum, or from the form with no hole, and r²SCAN's starts may include its result. In \"HSE06, relaxed\", levels and comparisons between sites take the lower of the two forms, unless that hole went over 4.2 Å away. Where it's over 0.1 eV the lower, those comparisons leave out the other methods' values that involve this charge, as a film's means always do. They leave out those values in every method where HSE06's hole didn't stay at the defect, and r²SCAN's lies over 0.2 eV above one that spread or went elsewhere. A hop moves the defect by over 1.5 Å, or changes which anions are bonded to each other. It keeps its charge all the way, and in r²SCAN has a barrier back of at least 0.15 eV. Ways on which the charge leaves for a band weren't aimed at, and don't count. An oxide ion often moves by pushing on the next, so any O within 3 Å of it may make that move. But where the spare's own place moves no more than 1.5 Å, it's called a rearrangement, and isn't ranked among the ion's hops. A peroxide's paths were searched without spin, so a lower one on which its two holes part would be missed. A hop's barrier is r²SCAN's highest saddle over the start, with no zero-point energy or correction for images. Where it has several, those within 0.1 eV of that one were tested too, and some lower ones, as where its prefactor is large. So was every saddle at which a peroxide's bond is over 1.6 Å long, or shared with a third O, as the hybrids raise those. Its rate adds the waiting time over any of them that lengthens the wait by a quarter or more in some method. An untested one may still be the slowest. A rate is along that one way, and counts no time in any minimum but the start. A hop's end may fall further. A single hop may be undone, so these aren't the activation energies of diffusion. A hop is a site's lowest of its sort in r²SCAN, even where the defect would sooner ionise. A site has no value where none of that sort was converged, and may have none where its search suggests a lower one, so those that have one needn't be typical. Nor has it one in a method in which the hop is shallow, with a filled level at its start or a counted saddle over the conduction edge or within 0.3 eV of it. Of a site's hops that end with the same sort of bonds among anions, only the lowest counts, and none does where a lower way was left unjoined. Rates are from harmonic transition-state theory with quantum modes and no thermal expansion, times Skodje and Truhlar's tunnelling factor for a parabolic barrier. A prefactor is one saddle's rate divided by exp(−barrier/kT), so it includes the zero-point energy, which the barrier leaves out. Every method's rate has r²SCAN's prefactor, in which any other mode within 15 cm⁻¹ of zero counts as 15. Two sites that lead to one form and hop count once. The methods share their sites, so they can agree on a difference that is only the sites' scatter. At 14 sites of seven such defects in two compositions, r²SCAN's search was repeated with about twice the starts and paths. Two, of F and Cl in an O's place, found lower starts and hadn't ended. Of the others' 14 lowest barriers, eight stayed within 0.05 eV, and six fell, by 3 to 23%, so a lower hop is often missed. Converged again in cells four times as large, in r²SCAN at the lower cutoff, 13 barriers moved by 0.06 eV (root mean square; 4% of their mean), and one of them by about 20%. Another, which moves 26 atoms, didn't converge there. At the same structures, 94 r²SCAN barriers, none of them O₂'s, differed in VASP by 0.05 eV (root mean square; 4% of their mean), and the oxide ion's by 9%. Against the RPA at the same structures, 131 barriers of F, Cl, N₂ and the oxide ion differed by 8% in r²SCAN, 4% in HSE06, 5% in DD-PBE0 and 14% in HISS (root mean squares, over their mean of 1.3 eV). But 31 of a peroxide were on average 5% under the RPA's in r²SCAN, and 28% over it in HSE06, 33% in DD-PBE0 and 55% in HISS. These defects' prefactors weren't tested, and nor was the harmonic approximation. We know of no measured barrier or rate that is surely this defect's, so these values are unchecked."], "members": [{"member": "In:Ga:Zn = 0:2:1, cooled at 10 K/ps", "note": "Over 16 of 16 sites, with a standard error of about 0.46. At 16 of them, in some method and with electrons at the conduction edge, the defect may sooner change its charge.", "r²SCAN": 5.5, "HSE06": 2.6, "DD-PBE0": 1.7, "HISS": 0.3, "HSE06, relaxed": 2.7}, {"member": "In:Ga:Zn = 1:2:1, cooled at 10 K/ps", "note": "Over 15 of 16 sites, with a standard error of about 0.49. At 15 of them, in some method and with electrons at the conduction edge, the defect may sooner change its charge.", "r²SCAN": 4.7, "HSE06": 1.6, "DD-PBE0": 0.9, "HISS": -1.2, "HSE06, relaxed": 1.6}, {"member": "In:Ga:Zn = 3:2:1, cooled at 10 K/ps", "note": "Over 16 of 16 sites, with a standard error of about 0.52. At 16 of them, in some method and with electrons at the conduction edge, the defect may sooner change its charge.", "r²SCAN": 5.4, "HSE06": 2.4, "DD-PBE0": 2.1, "HISS": 0.0, "HSE06, relaxed": 2.4}], "agreement": {"margin": 0.74, "all methods": {"on_each_member's_sign": {"agree": 0, "disagree": 1, "too_close_to_tell": 2}, "on_each_pair's_order": {"agree": 1, "disagree": 0, "too_close_to_tell": 2}}, "HSE06 against r²SCAN": {"on_each_member's_sign": {"agree": 3, "disagree": 0}, "on_each_pair's_order": {"agree": 1, "disagree": 0, "too_close_to_tell": 2}, "mean_difference": -3.0, "mean_absolute_difference_as_percent_of_the_mean_size": 57.7, "mean_absolute_difference_in_changes_between_members_as_percent_of_their_mean_size": null}, "DD-PBE0 against r²SCAN": {"on_each_member's_sign": {"agree": 3, "disagree": 0}, "on_each_pair's_order": {"agree": 1, "disagree": 0, "too_close_to_tell": 2}, "mean_difference": -3.63, "mean_absolute_difference_as_percent_of_the_mean_size": 69.9, "mean_absolute_difference_in_changes_between_members_as_percent_of_their_mean_size": null}, "HISS against r²SCAN": {"on_each_member's_sign": {"agree": 0, "disagree": 1, "too_close_to_tell": 2}, "on_each_pair's_order": {"agree": 1, "disagree": 0, "too_close_to_tell": 2}, "mean_difference": -5.5, "mean_absolute_difference_as_percent_of_the_mean_size": 105.8, "mean_absolute_difference_in_changes_between_members_as_percent_of_their_mean_size": null}, "HSE06, relaxed against r²SCAN": {"on_each_member's_sign": {"agree": 3, "disagree": 0}, "on_each_pair's_order": {"agree": 1, "disagree": 0, "too_close_to_tell": 2}, "mean_difference": -2.97, "mean_absolute_difference_as_percent_of_the_mean_size": 57.1, "mean_absolute_difference_in_changes_between_members_as_percent_of_their_mean_size": null}}}, {"quantity": "the mean over sites of the level (0/−2) from the conduction edge, in eV", "methods_and_checks": ["Plane-wave PAW DFT in our DFT code, in periodic amorphous cells of about 72 metal atoms that a learned potential quenched and r²SCAN relaxed. r²SCAN found the structures, and the hybrids are single points there. DD-PBE0 has 1/ε∞ of exact exchange, and HISS is a double range-separated hybrid. Each site is an O that was chosen at random, apart from its cell's others. \"HSE06, relaxed\" is no single point, but has each structure converged again in HSE06. At each charge DFT relaxed starting structures about the site. Where a first round of those gave a form of the wanted sort, with an even number of electrons, a learned potential proposed more. The lowest form of that sort was taken, which needn't be the lowest in the cell. Where hops were searched, it then settled, step by step, into any lower minimum that it reaches with its charge kept, either over less than 0.2 eV or, if that minimum is no hop away, by a way no higher than its lowest hop. The film wasn't annealed about it. At −2 the added O is an oxide ion like the rest, and is taken to be the one that is left over when all O are matched to the perfect film's sites by the least movement. At 0 two O are bonded, as a peroxide. The first starts lay within about 3.5 Å of the chosen O, and were followed wherever they relaxed to. The charge −1, which has one hole within 4.2 Å of the added O, was searched from their forms. A single hole counts as trapped if two atoms have at least 0.45 of its spin in r²SCAN, by Hirshfeld's moments. r²SCAN tends to spread a hole, and to distort the film too little about it. It may find none where a hybrid would, and the hybrids' single points may bind one too weakly. That, or a missed form, would make the correlation energy U too low. So a hole was also relaxed in HSE06 directly, with the metals pushed back from one O near the defect, and the spin set there. It began from r²SCAN's lowest minimum, or from the form with no hole, and r²SCAN's starts may include its result. In \"HSE06, relaxed\", levels and comparisons between sites take the lower of the two forms, unless that hole went over 4.2 Å away. Where it's over 0.1 eV the lower, those comparisons leave out the other methods' values that involve this charge, as a film's means always do. They leave out those values in every method where HSE06's hole didn't stay at the defect, and r²SCAN's lies over 0.2 eV above one that spread or went elsewhere. A formation energy has the Fermi level at the same method's conduction edge, counts O from ½O₂ at rest, and has Kumagai and Oba's correction for a charge's images. A level (q/q′) is the Fermi level at which those charges' lowest forms tie. Unless they say otherwise, levels are counted from the same method's conduction edge in the perfect cell, with its atoms at rest, so a positive one is in the band. The valence edge is that cell's highest filled level, and a level under it means that the holes would rather be in the band. Two charges' forms may lie at different places, and what is calculated from both then includes the energy of that move. A site that has no such form, as one that traps nothing, has no value. Two sites that lead to one form count once. The methods share their sites, so they can agree on a difference that is only the sites' scatter. At 30 sites of ten such defects in three compositions, r²SCAN's search was repeated with up to twice the starts and other random shakes. Of their 55 forms, 51 kept their energy within 0.05 eV. The other four differed by 0.3 to 0.5 eV (20 to 35% of r²SCAN's mean gap), two each way, so a search can miss a lower form. In cells four times as large, relaxed again in r²SCAN at the lower cutoff and with no new search, 55 formation energies moved by 0.13 eV, and 39 levels by 0.12 (root mean squares; both about 9% of that gap). Those of charged added O, of two holes and of two trapped electrons moved by up to 0.5. At the same structures, 16 r²SCAN levels differed in VASP by 0.04 eV, and 47 formation energies by 0.08 (root mean squares; 3 and 6% of that gap). From each method's conduction edge, 27 two-electron levels of added O, and of N, F or Cl in an O's place, lay on average 0.60 eV higher in r²SCAN than in the RPA with G₀W₀'s edge, and 0.42 higher in HSE06 (20 and 14% of G₀W₀'s gap). DD-PBE0's and HISS's differed from the RPA's by 2 and 4% of it (root mean squares). No energy or level of this defect in an amorphous film was compared with a measurement, so those and their trends with composition are unchecked. We found no sound measured energy of a peroxide of In, Ga or Zn. In crystals, the enthalpies of making Li₂O₂, SrO₂ and BaO₂ from their metals' oxides and O₂ were compared with measured ones, at 298 K and with r²SCAN's harmonic modes. HSE06's were too high by 0.29 eV for each added O (a root mean square; 49% of their size), which misses our bar of 0.2 eV, DD-PBE0's by 49%, HISS's by 41% and r²SCAN's by 27%. HSE06's changes between metals were off by 17% of the measured changes, within our bar of 50%. HSE06's gap of amorphous InGaZnO₄ is 21% under measured ones, and DD-PBE0's and HISS's are 8 to 9% over."], "members": [{"member": "In:Ga:Zn = 0:2:1, cooled at 10 K/ps", "note": "Over 16 of 16 sites, with a standard error of about 0.04. Hops were searched at 16 sites, which lets a form settle lower.", "r²SCAN": -1.42, "HSE06": -1.65, "DD-PBE0": -2.22, "HISS": -2.06, "HSE06, relaxed": -1.67}, {"member": "In:Ga:Zn = 1:2:1, cooled at 10 K/ps", "note": "Over 16 of 16 sites, with a standard error of about 0.05. Hops were searched at 16 sites, which lets a form settle lower.", "r²SCAN": -1.02, "HSE06": -1.2, "DD-PBE0": -1.65, "HISS": -1.61, "HSE06, relaxed": -1.22}, {"member": "In:Ga:Zn = 3:2:1, cooled at 10 K/ps", "note": "Over 16 of 16 sites, with a standard error of about 0.05. Hops were searched at 16 sites, which lets a form settle lower.", "r²SCAN": -0.71, "HSE06": -0.85, "DD-PBE0": -1.23, "HISS": -1.29, "HSE06, relaxed": -0.89}], "agreement": {"margin": 0.07, "all methods": {"on_each_member's_sign": {"agree": 3, "disagree": 0}, "on_each_pair's_order": {"agree": 3, "disagree": 0}}, "HSE06 against r²SCAN": {"on_each_member's_sign": {"agree": 3, "disagree": 0}, "on_each_pair's_order": {"agree": 3, "disagree": 0}, "mean_difference": -0.183, "mean_absolute_difference_as_percent_of_the_mean_size": 17.5, "mean_absolute_difference_in_changes_between_members_as_percent_of_their_mean_size": 12.7}, "DD-PBE0 against r²SCAN": {"on_each_member's_sign": {"agree": 3, "disagree": 0}, "on_each_pair's_order": {"agree": 3, "disagree": 0}, "mean_difference": -0.65, "mean_absolute_difference_as_percent_of_the_mean_size": 61.9, "mean_absolute_difference_in_changes_between_members_as_percent_of_their_mean_size": 39.4}, "HISS against r²SCAN": {"on_each_member's_sign": {"agree": 3, "disagree": 0}, "on_each_pair's_order": {"agree": 3, "disagree": 0}, "mean_difference": -0.603, "mean_absolute_difference_as_percent_of_the_mean_size": 57.5, "mean_absolute_difference_in_changes_between_members_as_percent_of_their_mean_size": 8.5}, "HSE06, relaxed against r²SCAN": {"on_each_member's_sign": {"agree": 3, "disagree": 0}, "on_each_pair's_order": {"agree": 3, "disagree": 0}, "mean_difference": -0.21, "mean_absolute_difference_as_percent_of_the_mean_size": 20.0, "mean_absolute_difference_in_changes_between_members_as_percent_of_their_mean_size": 9.9}}}, {"quantity": "the mean over sites of the level (0/−1) from the conduction edge, in eV", "methods_and_checks": ["Plane-wave PAW DFT in our DFT code, in periodic amorphous cells of about 72 metal atoms that a learned potential quenched and r²SCAN relaxed. r²SCAN found the structures, and the hybrids are single points there. DD-PBE0 has 1/ε∞ of exact exchange, and HISS is a double range-separated hybrid. Each site is an O that was chosen at random, apart from its cell's others. \"HSE06, relaxed\" is no single point, but has each structure converged again in HSE06. At each charge DFT relaxed starting structures about the site. Where a first round of those gave a form of the wanted sort, with an even number of electrons, a learned potential proposed more. The lowest form of that sort was taken, which needn't be the lowest in the cell. Where hops were searched, it then settled, step by step, into any lower minimum that it reaches with its charge kept, either over less than 0.2 eV or, if that minimum is no hop away, by a way no higher than its lowest hop. The film wasn't annealed about it. At −2 the added O is an oxide ion like the rest, and is taken to be the one that is left over when all O are matched to the perfect film's sites by the least movement. At 0 two O are bonded, as a peroxide. The first starts lay within about 3.5 Å of the chosen O, and were followed wherever they relaxed to. The charge −1, which has one hole within 4.2 Å of the added O, was searched from their forms. A single hole counts as trapped if two atoms have at least 0.45 of its spin in r²SCAN, by Hirshfeld's moments. r²SCAN tends to spread a hole, and to distort the film too little about it. It may find none where a hybrid would, and the hybrids' single points may bind one too weakly. That, or a missed form, would make the correlation energy U too low. So a hole was also relaxed in HSE06 directly, with the metals pushed back from one O near the defect, and the spin set there. It began from r²SCAN's lowest minimum, or from the form with no hole, and r²SCAN's starts may include its result. In \"HSE06, relaxed\", levels and comparisons between sites take the lower of the two forms, unless that hole went over 4.2 Å away. Where it's over 0.1 eV the lower, those comparisons leave out the other methods' values that involve this charge, as a film's means always do. They leave out those values in every method where HSE06's hole didn't stay at the defect, and r²SCAN's lies over 0.2 eV above one that spread or went elsewhere. A formation energy has the Fermi level at the same method's conduction edge, counts O from ½O₂ at rest, and has Kumagai and Oba's correction for a charge's images. A level (q/q′) is the Fermi level at which those charges' lowest forms tie. Unless they say otherwise, levels are counted from the same method's conduction edge in the perfect cell, with its atoms at rest, so a positive one is in the band. The valence edge is that cell's highest filled level, and a level under it means that the holes would rather be in the band. Two charges' forms may lie at different places, and what is calculated from both then includes the energy of that move. A site that has no such form, as one that traps nothing, has no value. Two sites that lead to one form count once. The methods share their sites, so they can agree on a difference that is only the sites' scatter. At 30 sites of ten such defects in three compositions, r²SCAN's search was repeated with up to twice the starts and other random shakes. Of their 55 forms, 51 kept their energy within 0.05 eV. The other four differed by 0.3 to 0.5 eV (20 to 35% of r²SCAN's mean gap), two each way, so a search can miss a lower form. In cells four times as large, relaxed again in r²SCAN at the lower cutoff and with no new search, 55 formation energies moved by 0.13 eV, and 39 levels by 0.12 (root mean squares; both about 9% of that gap). Those of charged added O, of two holes and of two trapped electrons moved by up to 0.5. At the same structures, 16 r²SCAN levels differed in VASP by 0.04 eV, and 47 formation energies by 0.08 (root mean squares; 3 and 6% of that gap). From each method's conduction edge, 27 two-electron levels of added O, and of N, F or Cl in an O's place, lay on average 0.60 eV higher in r²SCAN than in the RPA with G₀W₀'s edge, and 0.42 higher in HSE06 (20 and 14% of G₀W₀'s gap). DD-PBE0's and HISS's differed from the RPA's by 2 and 4% of it (root mean squares). No energy or level of this defect in an amorphous film was compared with a measurement, so those and their trends with composition are unchecked. We found no sound measured energy of a peroxide of In, Ga or Zn. In crystals, the enthalpies of making Li₂O₂, SrO₂ and BaO₂ from their metals' oxides and O₂ were compared with measured ones, at 298 K and with r²SCAN's harmonic modes. HSE06's were too high by 0.29 eV for each added O (a root mean square; 49% of their size), which misses our bar of 0.2 eV, DD-PBE0's by 49%, HISS's by 41% and r²SCAN's by 27%. HSE06's changes between metals were off by 17% of the measured changes, within our bar of 50%. HSE06's gap of amorphous InGaZnO₄ is 21% under measured ones, and DD-PBE0's and HISS's are 8 to 9% over."], "members": [{"member": "In:Ga:Zn = 0:2:1, cooled at 10 K/ps", "note": "Over 16 of 16 sites, with a standard error of about 0.06. Hops were searched at 16 sites, which lets a form settle lower.", "HSE06, relaxed": -1.31}, {"member": "In:Ga:Zn = 1:2:1, cooled at 10 K/ps", "note": "Over 16 of 16 sites, with a standard error of about 0.09. Hops were searched at 16 sites, which lets a form settle lower.", "HSE06, relaxed": -0.75}, {"member": "In:Ga:Zn = 3:2:1, cooled at 10 K/ps", "note": "Over 16 of 16 sites, with a standard error of about 0.08. Hops were searched at 16 sites, which lets a form settle lower.", "HSE06, relaxed": -0.48}]}, {"quantity": "the mean over sites of the level (−1/−2) from the conduction edge, in eV", "methods_and_checks": ["Plane-wave PAW DFT in our DFT code, in periodic amorphous cells of about 72 metal atoms that a learned potential quenched and r²SCAN relaxed. r²SCAN found the structures, and the hybrids are single points there. DD-PBE0 has 1/ε∞ of exact exchange, and HISS is a double range-separated hybrid. Each site is an O that was chosen at random, apart from its cell's others. \"HSE06, relaxed\" is no single point, but has each structure converged again in HSE06. At each charge DFT relaxed starting structures about the site. Where a first round of those gave a form of the wanted sort, with an even number of electrons, a learned potential proposed more. The lowest form of that sort was taken, which needn't be the lowest in the cell. Where hops were searched, it then settled, step by step, into any lower minimum that it reaches with its charge kept, either over less than 0.2 eV or, if that minimum is no hop away, by a way no higher than its lowest hop. The film wasn't annealed about it. At −2 the added O is an oxide ion like the rest, and is taken to be the one that is left over when all O are matched to the perfect film's sites by the least movement. At 0 two O are bonded, as a peroxide. The first starts lay within about 3.5 Å of the chosen O, and were followed wherever they relaxed to. The charge −1, which has one hole within 4.2 Å of the added O, was searched from their forms. A single hole counts as trapped if two atoms have at least 0.45 of its spin in r²SCAN, by Hirshfeld's moments. r²SCAN tends to spread a hole, and to distort the film too little about it. It may find none where a hybrid would, and the hybrids' single points may bind one too weakly. That, or a missed form, would make the correlation energy U too low. So a hole was also relaxed in HSE06 directly, with the metals pushed back from one O near the defect, and the spin set there. It began from r²SCAN's lowest minimum, or from the form with no hole, and r²SCAN's starts may include its result. In \"HSE06, relaxed\", levels and comparisons between sites take the lower of the two forms, unless that hole went over 4.2 Å away. Where it's over 0.1 eV the lower, those comparisons leave out the other methods' values that involve this charge, as a film's means always do. They leave out those values in every method where HSE06's hole didn't stay at the defect, and r²SCAN's lies over 0.2 eV above one that spread or went elsewhere. A formation energy has the Fermi level at the same method's conduction edge, counts O from ½O₂ at rest, and has Kumagai and Oba's correction for a charge's images. A level (q/q′) is the Fermi level at which those charges' lowest forms tie. Unless they say otherwise, levels are counted from the same method's conduction edge in the perfect cell, with its atoms at rest, so a positive one is in the band. The valence edge is that cell's highest filled level, and a level under it means that the holes would rather be in the band. Two charges' forms may lie at different places, and what is calculated from both then includes the energy of that move. A site that has no such form, as one that traps nothing, has no value. Two sites that lead to one form count once. The methods share their sites, so they can agree on a difference that is only the sites' scatter. At 30 sites of ten such defects in three compositions, r²SCAN's search was repeated with up to twice the starts and other random shakes. Of their 55 forms, 51 kept their energy within 0.05 eV. The other four differed by 0.3 to 0.5 eV (20 to 35% of r²SCAN's mean gap), two each way, so a search can miss a lower form. In cells four times as large, relaxed again in r²SCAN at the lower cutoff and with no new search, 55 formation energies moved by 0.13 eV, and 39 levels by 0.12 (root mean squares; both about 9% of that gap). Those of charged added O, of two holes and of two trapped electrons moved by up to 0.5. At the same structures, 16 r²SCAN levels differed in VASP by 0.04 eV, and 47 formation energies by 0.08 (root mean squares; 3 and 6% of that gap). From each method's conduction edge, 27 two-electron levels of added O, and of N, F or Cl in an O's place, lay on average 0.60 eV higher in r²SCAN than in the RPA with G₀W₀'s edge, and 0.42 higher in HSE06 (20 and 14% of G₀W₀'s gap). DD-PBE0's and HISS's differed from the RPA's by 2 and 4% of it (root mean squares). No energy or level of this defect in an amorphous film was compared with a measurement, so those and their trends with composition are unchecked. We found no sound measured energy of a peroxide of In, Ga or Zn. In crystals, the enthalpies of making Li₂O₂, SrO₂ and BaO₂ from their metals' oxides and O₂ were compared with measured ones, at 298 K and with r²SCAN's harmonic modes. HSE06's were too high by 0.29 eV for each added O (a root mean square; 49% of their size), which misses our bar of 0.2 eV, DD-PBE0's by 49%, HISS's by 41% and r²SCAN's by 27%. HSE06's changes between metals were off by 17% of the measured changes, within our bar of 50%. HSE06's gap of amorphous InGaZnO₄ is 21% under measured ones, and DD-PBE0's and HISS's are 8 to 9% over."], "members": [{"member": "In:Ga:Zn = 0:2:1, cooled at 10 K/ps", "note": "Over 14 of 16 sites, with a standard error of about 0.09. Hops were searched at 16 sites, which lets a form settle lower.", "HSE06, relaxed": -2.03}, {"member": "In:Ga:Zn = 1:2:1, cooled at 10 K/ps", "note": "Over 15 of 16 sites, with a standard error of about 0.06. Hops were searched at 16 sites, which lets a form settle lower.", "HSE06, relaxed": -1.7}, {"member": "In:Ga:Zn = 3:2:1, cooled at 10 K/ps", "note": "Over 14 of 16 sites, with a standard error of about 0.06. Hops were searched at 16 sites, which lets a form settle lower.", "HSE06, relaxed": -1.31}]}, {"quantity": "the mean over sites of the level (0/−2) over the valence edge, in eV", "methods_and_checks": ["Plane-wave PAW DFT in our DFT code, in periodic amorphous cells of about 72 metal atoms that a learned potential quenched and r²SCAN relaxed. r²SCAN found the structures, and the hybrids are single points there. DD-PBE0 has 1/ε∞ of exact exchange, and HISS is a double range-separated hybrid. Each site is an O that was chosen at random, apart from its cell's others. \"HSE06, relaxed\" is no single point, but has each structure converged again in HSE06. At each charge DFT relaxed starting structures about the site. Where a first round of those gave a form of the wanted sort, with an even number of electrons, a learned potential proposed more. The lowest form of that sort was taken, which needn't be the lowest in the cell. Where hops were searched, it then settled, step by step, into any lower minimum that it reaches with its charge kept, either over less than 0.2 eV or, if that minimum is no hop away, by a way no higher than its lowest hop. The film wasn't annealed about it. At −2 the added O is an oxide ion like the rest, and is taken to be the one that is left over when all O are matched to the perfect film's sites by the least movement. At 0 two O are bonded, as a peroxide. The first starts lay within about 3.5 Å of the chosen O, and were followed wherever they relaxed to. The charge −1, which has one hole within 4.2 Å of the added O, was searched from their forms. A single hole counts as trapped if two atoms have at least 0.45 of its spin in r²SCAN, by Hirshfeld's moments. r²SCAN tends to spread a hole, and to distort the film too little about it. It may find none where a hybrid would, and the hybrids' single points may bind one too weakly. That, or a missed form, would make the correlation energy U too low. So a hole was also relaxed in HSE06 directly, with the metals pushed back from one O near the defect, and the spin set there. It began from r²SCAN's lowest minimum, or from the form with no hole, and r²SCAN's starts may include its result. In \"HSE06, relaxed\", levels and comparisons between sites take the lower of the two forms, unless that hole went over 4.2 Å away. Where it's over 0.1 eV the lower, those comparisons leave out the other methods' values that involve this charge, as a film's means always do. They leave out those values in every method where HSE06's hole didn't stay at the defect, and r²SCAN's lies over 0.2 eV above one that spread or went elsewhere. A formation energy has the Fermi level at the same method's conduction edge, counts O from ½O₂ at rest, and has Kumagai and Oba's correction for a charge's images. A level (q/q′) is the Fermi level at which those charges' lowest forms tie. Unless they say otherwise, levels are counted from the same method's conduction edge in the perfect cell, with its atoms at rest, so a positive one is in the band. The valence edge is that cell's highest filled level, and a level under it means that the holes would rather be in the band. Two charges' forms may lie at different places, and what is calculated from both then includes the energy of that move. A site that has no such form, as one that traps nothing, has no value. Two sites that lead to one form count once. The methods share their sites, so they can agree on a difference that is only the sites' scatter. At 30 sites of ten such defects in three compositions, r²SCAN's search was repeated with up to twice the starts and other random shakes. Of their 55 forms, 51 kept their energy within 0.05 eV. The other four differed by 0.3 to 0.5 eV (20 to 35% of r²SCAN's mean gap), two each way, so a search can miss a lower form. In cells four times as large, relaxed again in r²SCAN at the lower cutoff and with no new search, 55 formation energies moved by 0.13 eV, and 39 levels by 0.12 (root mean squares; both about 9% of that gap). Those of charged added O, of two holes and of two trapped electrons moved by up to 0.5. At the same structures, 16 r²SCAN levels differed in VASP by 0.04 eV, and 47 formation energies by 0.08 (root mean squares; 3 and 6% of that gap). From each method's conduction edge, 27 two-electron levels of added O, and of N, F or Cl in an O's place, lay on average 0.60 eV higher in r²SCAN than in the RPA with G₀W₀'s edge, and 0.42 higher in HSE06 (20 and 14% of G₀W₀'s gap). DD-PBE0's and HISS's differed from the RPA's by 2 and 4% of it (root mean squares). No energy or level of this defect in an amorphous film was compared with a measurement, so those and their trends with composition are unchecked. We found no sound measured energy of a peroxide of In, Ga or Zn. In crystals, the enthalpies of making Li₂O₂, SrO₂ and BaO₂ from their metals' oxides and O₂ were compared with measured ones, at 298 K and with r²SCAN's harmonic modes. HSE06's were too high by 0.29 eV for each added O (a root mean square; 49% of their size), which misses our bar of 0.2 eV, DD-PBE0's by 49%, HISS's by 41% and r²SCAN's by 27%. HSE06's changes between metals were off by 17% of the measured changes, within our bar of 50%. HSE06's gap of amorphous InGaZnO₄ is 21% under measured ones, and DD-PBE0's and HISS's are 8 to 9% over."], "members": [{"member": "In:Ga:Zn = 0:2:1, cooled at 10 K/ps", "note": "Over 16 of 16 sites, with a standard error of about 0.07. Hops were searched at 16 sites, which lets a form settle lower.", "r²SCAN": 0.43, "HSE06": 1.42, "DD-PBE0": 2.2, "HISS": 1.96, "HSE06, relaxed": 1.43}, {"member": "In:Ga:Zn = 1:2:1, cooled at 10 K/ps", "note": "Over 16 of 16 sites, with a standard error of about 0.07. Hops were searched at 16 sites, which lets a form settle lower.", "r²SCAN": 0.58, "HSE06": 1.55, "DD-PBE0": 2.16, "HISS": 2.07, "HSE06, relaxed": 1.57}, {"member": "In:Ga:Zn = 3:2:1, cooled at 10 K/ps", "note": "Over 16 of 16 sites, with a standard error of about 0.05. Hops were searched at 16 sites, which lets a form settle lower.", "r²SCAN": 0.62, "HSE06": 1.56, "DD-PBE0": 2.04, "HISS": 2.05, "HSE06, relaxed": 1.6}], "agreement": {"margin": 0.1, "all methods": {"on_each_member's_sign": {"agree": 3, "disagree": 0}, "on_each_pair's_order": {"agree": 0, "disagree": 1, "too_close_to_tell": 2}}, "HSE06 against r²SCAN": {"on_each_member's_sign": {"agree": 3, "disagree": 0}, "on_each_pair's_order": {"agree": 2, "disagree": 0, "too_close_to_tell": 1}, "mean_difference": 0.967, "mean_absolute_difference_as_percent_of_the_mean_size": 177.9, "mean_absolute_difference_in_changes_between_members_as_percent_of_their_mean_size": 26.3}, "DD-PBE0 against r²SCAN": {"on_each_member's_sign": {"agree": 3, "disagree": 0}, "on_each_pair's_order": {"agree": 0, "disagree": 1, "too_close_to_tell": 2}, "mean_difference": 1.59, "mean_absolute_difference_as_percent_of_the_mean_size": 292.6, "mean_absolute_difference_in_changes_between_members_as_percent_of_their_mean_size": 184.2}, "HISS against r²SCAN": {"on_each_member's_sign": {"agree": 3, "disagree": 0}, "on_each_pair's_order": {"agree": 1, "disagree": 0, "too_close_to_tell": 2}, "mean_difference": 1.48, "mean_absolute_difference_as_percent_of_the_mean_size": 273.0, "mean_absolute_difference_in_changes_between_members_as_percent_of_their_mean_size": 52.6}, "HSE06, relaxed against r²SCAN": {"on_each_member's_sign": {"agree": 3, "disagree": 0}, "on_each_pair's_order": {"agree": 2, "disagree": 0, "too_close_to_tell": 1}, "mean_difference": 0.99, "mean_absolute_difference_as_percent_of_the_mean_size": 182.2, "mean_absolute_difference_in_changes_between_members_as_percent_of_their_mean_size": 10.5}}}, {"quantity": "the mean over sites of the level (0/−1) over the valence edge, in eV", "methods_and_checks": ["Plane-wave PAW DFT in our DFT code, in periodic amorphous cells of about 72 metal atoms that a learned potential quenched and r²SCAN relaxed. r²SCAN found the structures, and the hybrids are single points there. DD-PBE0 has 1/ε∞ of exact exchange, and HISS is a double range-separated hybrid. Each site is an O that was chosen at random, apart from its cell's others. \"HSE06, relaxed\" is no single point, but has each structure converged again in HSE06. At each charge DFT relaxed starting structures about the site. Where a first round of those gave a form of the wanted sort, with an even number of electrons, a learned potential proposed more. The lowest form of that sort was taken, which needn't be the lowest in the cell. Where hops were searched, it then settled, step by step, into any lower minimum that it reaches with its charge kept, either over less than 0.2 eV or, if that minimum is no hop away, by a way no higher than its lowest hop. The film wasn't annealed about it. At −2 the added O is an oxide ion like the rest, and is taken to be the one that is left over when all O are matched to the perfect film's sites by the least movement. At 0 two O are bonded, as a peroxide. The first starts lay within about 3.5 Å of the chosen O, and were followed wherever they relaxed to. The charge −1, which has one hole within 4.2 Å of the added O, was searched from their forms. A single hole counts as trapped if two atoms have at least 0.45 of its spin in r²SCAN, by Hirshfeld's moments. r²SCAN tends to spread a hole, and to distort the film too little about it. It may find none where a hybrid would, and the hybrids' single points may bind one too weakly. That, or a missed form, would make the correlation energy U too low. So a hole was also relaxed in HSE06 directly, with the metals pushed back from one O near the defect, and the spin set there. It began from r²SCAN's lowest minimum, or from the form with no hole, and r²SCAN's starts may include its result. In \"HSE06, relaxed\", levels and comparisons between sites take the lower of the two forms, unless that hole went over 4.2 Å away. Where it's over 0.1 eV the lower, those comparisons leave out the other methods' values that involve this charge, as a film's means always do. They leave out those values in every method where HSE06's hole didn't stay at the defect, and r²SCAN's lies over 0.2 eV above one that spread or went elsewhere. A formation energy has the Fermi level at the same method's conduction edge, counts O from ½O₂ at rest, and has Kumagai and Oba's correction for a charge's images. A level (q/q′) is the Fermi level at which those charges' lowest forms tie. Unless they say otherwise, levels are counted from the same method's conduction edge in the perfect cell, with its atoms at rest, so a positive one is in the band. The valence edge is that cell's highest filled level, and a level under it means that the holes would rather be in the band. Two charges' forms may lie at different places, and what is calculated from both then includes the energy of that move. A site that has no such form, as one that traps nothing, has no value. Two sites that lead to one form count once. The methods share their sites, so they can agree on a difference that is only the sites' scatter. At 30 sites of ten such defects in three compositions, r²SCAN's search was repeated with up to twice the starts and other random shakes. Of their 55 forms, 51 kept their energy within 0.05 eV. The other four differed by 0.3 to 0.5 eV (20 to 35% of r²SCAN's mean gap), two each way, so a search can miss a lower form. In cells four times as large, relaxed again in r²SCAN at the lower cutoff and with no new search, 55 formation energies moved by 0.13 eV, and 39 levels by 0.12 (root mean squares; both about 9% of that gap). Those of charged added O, of two holes and of two trapped electrons moved by up to 0.5. At the same structures, 16 r²SCAN levels differed in VASP by 0.04 eV, and 47 formation energies by 0.08 (root mean squares; 3 and 6% of that gap). From each method's conduction edge, 27 two-electron levels of added O, and of N, F or Cl in an O's place, lay on average 0.60 eV higher in r²SCAN than in the RPA with G₀W₀'s edge, and 0.42 higher in HSE06 (20 and 14% of G₀W₀'s gap). DD-PBE0's and HISS's differed from the RPA's by 2 and 4% of it (root mean squares). No energy or level of this defect in an amorphous film was compared with a measurement, so those and their trends with composition are unchecked. We found no sound measured energy of a peroxide of In, Ga or Zn. In crystals, the enthalpies of making Li₂O₂, SrO₂ and BaO₂ from their metals' oxides and O₂ were compared with measured ones, at 298 K and with r²SCAN's harmonic modes. HSE06's were too high by 0.29 eV for each added O (a root mean square; 49% of their size), which misses our bar of 0.2 eV, DD-PBE0's by 49%, HISS's by 41% and r²SCAN's by 27%. HSE06's changes between metals were off by 17% of the measured changes, within our bar of 50%. HSE06's gap of amorphous InGaZnO₄ is 21% under measured ones, and DD-PBE0's and HISS's are 8 to 9% over."], "members": [{"member": "In:Ga:Zn = 0:2:1, cooled at 10 K/ps", "note": "Over 16 of 16 sites, with a standard error of about 0.09. Hops were searched at 16 sites, which lets a form settle lower.", "HSE06, relaxed": 1.79}, {"member": "In:Ga:Zn = 1:2:1, cooled at 10 K/ps", "note": "Over 16 of 16 sites, with a standard error of about 0.09. Hops were searched at 16 sites, which lets a form settle lower.", "HSE06, relaxed": 2.04}, {"member": "In:Ga:Zn = 3:2:1, cooled at 10 K/ps", "note": "Over 16 of 16 sites, with a standard error of about 0.07. Hops were searched at 16 sites, which lets a form settle lower.", "HSE06, relaxed": 2.01}]}, {"quantity": "the mean over sites of the level (−1/−2) over the valence edge, in eV", "methods_and_checks": ["Plane-wave PAW DFT in our DFT code, in periodic amorphous cells of about 72 metal atoms that a learned potential quenched and r²SCAN relaxed. r²SCAN found the structures, and the hybrids are single points there. DD-PBE0 has 1/ε∞ of exact exchange, and HISS is a double range-separated hybrid. Each site is an O that was chosen at random, apart from its cell's others. \"HSE06, relaxed\" is no single point, but has each structure converged again in HSE06. At each charge DFT relaxed starting structures about the site. Where a first round of those gave a form of the wanted sort, with an even number of electrons, a learned potential proposed more. The lowest form of that sort was taken, which needn't be the lowest in the cell. Where hops were searched, it then settled, step by step, into any lower minimum that it reaches with its charge kept, either over less than 0.2 eV or, if that minimum is no hop away, by a way no higher than its lowest hop. The film wasn't annealed about it. At −2 the added O is an oxide ion like the rest, and is taken to be the one that is left over when all O are matched to the perfect film's sites by the least movement. At 0 two O are bonded, as a peroxide. The first starts lay within about 3.5 Å of the chosen O, and were followed wherever they relaxed to. The charge −1, which has one hole within 4.2 Å of the added O, was searched from their forms. A single hole counts as trapped if two atoms have at least 0.45 of its spin in r²SCAN, by Hirshfeld's moments. r²SCAN tends to spread a hole, and to distort the film too little about it. It may find none where a hybrid would, and the hybrids' single points may bind one too weakly. That, or a missed form, would make the correlation energy U too low. So a hole was also relaxed in HSE06 directly, with the metals pushed back from one O near the defect, and the spin set there. It began from r²SCAN's lowest minimum, or from the form with no hole, and r²SCAN's starts may include its result. In \"HSE06, relaxed\", levels and comparisons between sites take the lower of the two forms, unless that hole went over 4.2 Å away. Where it's over 0.1 eV the lower, those comparisons leave out the other methods' values that involve this charge, as a film's means always do. They leave out those values in every method where HSE06's hole didn't stay at the defect, and r²SCAN's lies over 0.2 eV above one that spread or went elsewhere. A formation energy has the Fermi level at the same method's conduction edge, counts O from ½O₂ at rest, and has Kumagai and Oba's correction for a charge's images. A level (q/q′) is the Fermi level at which those charges' lowest forms tie. Unless they say otherwise, levels are counted from the same method's conduction edge in the perfect cell, with its atoms at rest, so a positive one is in the band. The valence edge is that cell's highest filled level, and a level under it means that the holes would rather be in the band. Two charges' forms may lie at different places, and what is calculated from both then includes the energy of that move. A site that has no such form, as one that traps nothing, has no value. Two sites that lead to one form count once. The methods share their sites, so they can agree on a difference that is only the sites' scatter. At 30 sites of ten such defects in three compositions, r²SCAN's search was repeated with up to twice the starts and other random shakes. Of their 55 forms, 51 kept their energy within 0.05 eV. The other four differed by 0.3 to 0.5 eV (20 to 35% of r²SCAN's mean gap), two each way, so a search can miss a lower form. In cells four times as large, relaxed again in r²SCAN at the lower cutoff and with no new search, 55 formation energies moved by 0.13 eV, and 39 levels by 0.12 (root mean squares; both about 9% of that gap). Those of charged added O, of two holes and of two trapped electrons moved by up to 0.5. At the same structures, 16 r²SCAN levels differed in VASP by 0.04 eV, and 47 formation energies by 0.08 (root mean squares; 3 and 6% of that gap). From each method's conduction edge, 27 two-electron levels of added O, and of N, F or Cl in an O's place, lay on average 0.60 eV higher in r²SCAN than in the RPA with G₀W₀'s edge, and 0.42 higher in HSE06 (20 and 14% of G₀W₀'s gap). DD-PBE0's and HISS's differed from the RPA's by 2 and 4% of it (root mean squares). No energy or level of this defect in an amorphous film was compared with a measurement, so those and their trends with composition are unchecked. We found no sound measured energy of a peroxide of In, Ga or Zn. In crystals, the enthalpies of making Li₂O₂, SrO₂ and BaO₂ from their metals' oxides and O₂ were compared with measured ones, at 298 K and with r²SCAN's harmonic modes. HSE06's were too high by 0.29 eV for each added O (a root mean square; 49% of their size), which misses our bar of 0.2 eV, DD-PBE0's by 49%, HISS's by 41% and r²SCAN's by 27%. HSE06's changes between metals were off by 17% of the measured changes, within our bar of 50%. HSE06's gap of amorphous InGaZnO₄ is 21% under measured ones, and DD-PBE0's and HISS's are 8 to 9% over."], "members": [{"member": "In:Ga:Zn = 0:2:1, cooled at 10 K/ps", "note": "Over 14 of 16 sites, with a standard error of about 0.09. Hops were searched at 16 sites, which lets a form settle lower.", "HSE06, relaxed": 1.08}, {"member": "In:Ga:Zn = 1:2:1, cooled at 10 K/ps", "note": "Over 15 of 16 sites, with a standard error of about 0.08. Hops were searched at 16 sites, which lets a form settle lower.", "HSE06, relaxed": 1.08}, {"member": "In:Ga:Zn = 3:2:1, cooled at 10 K/ps", "note": "Over 14 of 16 sites, with a standard error of about 0.06. Hops were searched at 16 sites, which lets a form settle lower.", "HSE06, relaxed": 1.18}]}, {"quantity": "the mean over sites of the correlation energy U, which is the second electron's level less the first's, in eV", "methods_and_checks": ["Plane-wave PAW DFT in our DFT code, in periodic amorphous cells of about 72 metal atoms that a learned potential quenched and r²SCAN relaxed. r²SCAN found the structures, and the hybrids are single points there. DD-PBE0 has 1/ε∞ of exact exchange, and HISS is a double range-separated hybrid. Each site is an O that was chosen at random, apart from its cell's others. \"HSE06, relaxed\" is no single point, but has each structure converged again in HSE06. At each charge DFT relaxed starting structures about the site. Where a first round of those gave a form of the wanted sort, with an even number of electrons, a learned potential proposed more. The lowest form of that sort was taken, which needn't be the lowest in the cell. Where hops were searched, it then settled, step by step, into any lower minimum that it reaches with its charge kept, either over less than 0.2 eV or, if that minimum is no hop away, by a way no higher than its lowest hop. The film wasn't annealed about it. At −2 the added O is an oxide ion like the rest, and is taken to be the one that is left over when all O are matched to the perfect film's sites by the least movement. At 0 two O are bonded, as a peroxide. The first starts lay within about 3.5 Å of the chosen O, and were followed wherever they relaxed to. The charge −1, which has one hole within 4.2 Å of the added O, was searched from their forms. A single hole counts as trapped if two atoms have at least 0.45 of its spin in r²SCAN, by Hirshfeld's moments. r²SCAN tends to spread a hole, and to distort the film too little about it. It may find none where a hybrid would, and the hybrids' single points may bind one too weakly. That, or a missed form, would make the correlation energy U too low. So a hole was also relaxed in HSE06 directly, with the metals pushed back from one O near the defect, and the spin set there. It began from r²SCAN's lowest minimum, or from the form with no hole, and r²SCAN's starts may include its result. In \"HSE06, relaxed\", levels and comparisons between sites take the lower of the two forms, unless that hole went over 4.2 Å away. Where it's over 0.1 eV the lower, those comparisons leave out the other methods' values that involve this charge, as a film's means always do. They leave out those values in every method where HSE06's hole didn't stay at the defect, and r²SCAN's lies over 0.2 eV above one that spread or went elsewhere. A formation energy has the Fermi level at the same method's conduction edge, counts O from ½O₂ at rest, and has Kumagai and Oba's correction for a charge's images. A level (q/q′) is the Fermi level at which those charges' lowest forms tie. Unless they say otherwise, levels are counted from the same method's conduction edge in the perfect cell, with its atoms at rest, so a positive one is in the band. The valence edge is that cell's highest filled level, and a level under it means that the holes would rather be in the band. Two charges' forms may lie at different places, and what is calculated from both then includes the energy of that move. A site that has no such form, as one that traps nothing, has no value. Two sites that lead to one form count once. The methods share their sites, so they can agree on a difference that is only the sites' scatter. At 30 sites of ten such defects in three compositions, r²SCAN's search was repeated with up to twice the starts and other random shakes. Of their 55 forms, 51 kept their energy within 0.05 eV. The other four differed by 0.3 to 0.5 eV (20 to 35% of r²SCAN's mean gap), two each way, so a search can miss a lower form. In cells four times as large, relaxed again in r²SCAN at the lower cutoff and with no new search, 55 formation energies moved by 0.13 eV, and 39 levels by 0.12 (root mean squares; both about 9% of that gap). Those of charged added O, of two holes and of two trapped electrons moved by up to 0.5. At the same structures, 16 r²SCAN levels differed in VASP by 0.04 eV, and 47 formation energies by 0.08 (root mean squares; 3 and 6% of that gap). From each method's conduction edge, 27 two-electron levels of added O, and of N, F or Cl in an O's place, lay on average 0.60 eV higher in r²SCAN than in the RPA with G₀W₀'s edge, and 0.42 higher in HSE06 (20 and 14% of G₀W₀'s gap). DD-PBE0's and HISS's differed from the RPA's by 2 and 4% of it (root mean squares). No energy or level of this defect in an amorphous film was compared with a measurement, so those and their trends with composition are unchecked. We found no sound measured energy of a peroxide of In, Ga or Zn. In crystals, the enthalpies of making Li₂O₂, SrO₂ and BaO₂ from their metals' oxides and O₂ were compared with measured ones, at 298 K and with r²SCAN's harmonic modes. HSE06's were too high by 0.29 eV for each added O (a root mean square; 49% of their size), which misses our bar of 0.2 eV, DD-PBE0's by 49%, HISS's by 41% and r²SCAN's by 27%. HSE06's changes between metals were off by 17% of the measured changes, within our bar of 50%. HSE06's gap of amorphous InGaZnO₄ is 21% under measured ones, and DD-PBE0's and HISS's are 8 to 9% over."], "members": [{"member": "In:Ga:Zn = 0:2:1, cooled at 10 K/ps", "note": "Over 16 of 16 sites, with a standard error of about 0.11. Hops were searched at 16 sites, which lets a form settle lower.", "HSE06, relaxed": -0.72}, {"member": "In:Ga:Zn = 1:2:1, cooled at 10 K/ps", "note": "Over 16 of 16 sites, with a standard error of about 0.11. Hops were searched at 16 sites, which lets a form settle lower.", "HSE06, relaxed": -0.94}, {"member": "In:Ga:Zn = 3:2:1, cooled at 10 K/ps", "note": "Over 16 of 16 sites, with a standard error of about 0.09. Hops were searched at 16 sites, which lets a form settle lower.", "HSE06, relaxed": -0.82}]}, {"quantity": "the mean over sites of the formation energy at charge 0, in eV", "methods_and_checks": ["Plane-wave PAW DFT in our DFT code, in periodic amorphous cells of about 72 metal atoms that a learned potential quenched and r²SCAN relaxed. r²SCAN found the structures, and the hybrids are single points there. DD-PBE0 has 1/ε∞ of exact exchange, and HISS is a double range-separated hybrid. Each site is an O that was chosen at random, apart from its cell's others. \"HSE06, relaxed\" is no single point, but has each structure converged again in HSE06. At each charge DFT relaxed starting structures about the site. Where a first round of those gave a form of the wanted sort, with an even number of electrons, a learned potential proposed more. The lowest form of that sort was taken, which needn't be the lowest in the cell. Where hops were searched, it then settled, step by step, into any lower minimum that it reaches with its charge kept, either over less than 0.2 eV or, if that minimum is no hop away, by a way no higher than its lowest hop. The film wasn't annealed about it. At −2 the added O is an oxide ion like the rest, and is taken to be the one that is left over when all O are matched to the perfect film's sites by the least movement. At 0 two O are bonded, as a peroxide. The first starts lay within about 3.5 Å of the chosen O, and were followed wherever they relaxed to. The charge −1, which has one hole within 4.2 Å of the added O, was searched from their forms. A single hole counts as trapped if two atoms have at least 0.45 of its spin in r²SCAN, by Hirshfeld's moments. r²SCAN tends to spread a hole, and to distort the film too little about it. It may find none where a hybrid would, and the hybrids' single points may bind one too weakly. That, or a missed form, would make the correlation energy U too low. So a hole was also relaxed in HSE06 directly, with the metals pushed back from one O near the defect, and the spin set there. It began from r²SCAN's lowest minimum, or from the form with no hole, and r²SCAN's starts may include its result. In \"HSE06, relaxed\", levels and comparisons between sites take the lower of the two forms, unless that hole went over 4.2 Å away. Where it's over 0.1 eV the lower, those comparisons leave out the other methods' values that involve this charge, as a film's means always do. They leave out those values in every method where HSE06's hole didn't stay at the defect, and r²SCAN's lies over 0.2 eV above one that spread or went elsewhere. A formation energy has the Fermi level at the same method's conduction edge, counts O from ½O₂ at rest, and has Kumagai and Oba's correction for a charge's images. A level (q/q′) is the Fermi level at which those charges' lowest forms tie. Unless they say otherwise, levels are counted from the same method's conduction edge in the perfect cell, with its atoms at rest, so a positive one is in the band. The valence edge is that cell's highest filled level, and a level under it means that the holes would rather be in the band. Two charges' forms may lie at different places, and what is calculated from both then includes the energy of that move. A site that has no such form, as one that traps nothing, has no value. Two sites that lead to one form count once. The methods share their sites, so they can agree on a difference that is only the sites' scatter. At 30 sites of ten such defects in three compositions, r²SCAN's search was repeated with up to twice the starts and other random shakes. Of their 55 forms, 51 kept their energy within 0.05 eV. The other four differed by 0.3 to 0.5 eV (20 to 35% of r²SCAN's mean gap), two each way, so a search can miss a lower form. In cells four times as large, relaxed again in r²SCAN at the lower cutoff and with no new search, 55 formation energies moved by 0.13 eV, and 39 levels by 0.12 (root mean squares; both about 9% of that gap). Those of charged added O, of two holes and of two trapped electrons moved by up to 0.5. At the same structures, 16 r²SCAN levels differed in VASP by 0.04 eV, and 47 formation energies by 0.08 (root mean squares; 3 and 6% of that gap). From each method's conduction edge, 27 two-electron levels of added O, and of N, F or Cl in an O's place, lay on average 0.60 eV higher in r²SCAN than in the RPA with G₀W₀'s edge, and 0.42 higher in HSE06 (20 and 14% of G₀W₀'s gap). DD-PBE0's and HISS's differed from the RPA's by 2 and 4% of it (root mean squares). No energy or level of this defect in an amorphous film was compared with a measurement, so those and their trends with composition are unchecked. We found no sound measured energy of a peroxide of In, Ga or Zn. In crystals, the enthalpies of making Li₂O₂, SrO₂ and BaO₂ from their metals' oxides and O₂ were compared with measured ones, at 298 K and with r²SCAN's harmonic modes. HSE06's were too high by 0.29 eV for each added O (a root mean square; 49% of their size), which misses our bar of 0.2 eV, DD-PBE0's by 49%, HISS's by 41% and r²SCAN's by 27%. HSE06's changes between metals were off by 17% of the measured changes, within our bar of 50%. HSE06's gap of amorphous InGaZnO₄ is 21% under measured ones, and DD-PBE0's and HISS's are 8 to 9% over."], "members": [{"member": "In:Ga:Zn = 0:2:1, cooled at 10 K/ps", "note": "Over 16 of 16 sites, with a standard error of about 0.05. Hops were searched at 16 sites, which lets a form settle lower.", "r²SCAN": 0.9, "HSE06": 1.1, "DD-PBE0": 1.08, "HISS": 1.06, "HSE06, relaxed": 1.09}, {"member": "In:Ga:Zn = 1:2:1, cooled at 10 K/ps", "note": "Over 16 of 16 sites, with a standard error of about 0.06. Hops were searched at 16 sites, which lets a form settle lower.", "r²SCAN": 0.78, "HSE06": 0.93, "DD-PBE0": 0.91, "HISS": 0.83, "HSE06, relaxed": 0.92}, {"member": "In:Ga:Zn = 3:2:1, cooled at 10 K/ps", "note": "Over 16 of 16 sites, with a standard error of about 0.06. Hops were searched at 16 sites, which lets a form settle lower.", "r²SCAN": 0.74, "HSE06": 0.9, "DD-PBE0": 0.89, "HISS": 0.8, "HSE06, relaxed": 0.9}], "agreement": {"margin": 0.08, "all methods": {"on_each_member's_sign": {"agree": 3, "disagree": 0}, "on_each_pair's_order": {"agree": 2, "disagree": 0, "too_close_to_tell": 1}}, "HSE06 against r²SCAN": {"on_each_member's_sign": {"agree": 3, "disagree": 0}, "on_each_pair's_order": {"agree": 2, "disagree": 0, "too_close_to_tell": 1}, "mean_difference": 0.17, "mean_absolute_difference_as_percent_of_the_mean_size": 21.1, "mean_absolute_difference_in_changes_between_members_as_percent_of_their_mean_size": 31.3}, "DD-PBE0 against r²SCAN": {"on_each_member's_sign": {"agree": 3, "disagree": 0}, "on_each_pair's_order": {"agree": 2, "disagree": 0, "too_close_to_tell": 1}, "mean_difference": 0.153, "mean_absolute_difference_as_percent_of_the_mean_size": 19.0, "mean_absolute_difference_in_changes_between_members_as_percent_of_their_mean_size": 31.3}, "HISS against r²SCAN": {"on_each_member's_sign": {"agree": 3, "disagree": 0}, "on_each_pair's_order": {"agree": 2, "disagree": 0, "too_close_to_tell": 1}, "mean_difference": 0.09, "mean_absolute_difference_as_percent_of_the_mean_size": 11.2, "mean_absolute_difference_in_changes_between_members_as_percent_of_their_mean_size": 68.8}, "HSE06, relaxed against r²SCAN": {"on_each_member's_sign": {"agree": 3, "disagree": 0}, "on_each_pair's_order": {"agree": 2, "disagree": 0, "too_close_to_tell": 1}, "mean_difference": 0.163, "mean_absolute_difference_as_percent_of_the_mean_size": 20.2, "mean_absolute_difference_in_changes_between_members_as_percent_of_their_mean_size": 31.3}}}, {"quantity": "the mean over sites of the formation energy at charge −1, in eV", "methods_and_checks": ["Plane-wave PAW DFT in our DFT code, in periodic amorphous cells of about 72 metal atoms that a learned potential quenched and r²SCAN relaxed. r²SCAN found the structures, and the hybrids are single points there. DD-PBE0 has 1/ε∞ of exact exchange, and HISS is a double range-separated hybrid. Each site is an O that was chosen at random, apart from its cell's others. \"HSE06, relaxed\" is no single point, but has each structure converged again in HSE06. At each charge DFT relaxed starting structures about the site. Where a first round of those gave a form of the wanted sort, with an even number of electrons, a learned potential proposed more. The lowest form of that sort was taken, which needn't be the lowest in the cell. Where hops were searched, it then settled, step by step, into any lower minimum that it reaches with its charge kept, either over less than 0.2 eV or, if that minimum is no hop away, by a way no higher than its lowest hop. The film wasn't annealed about it. At −2 the added O is an oxide ion like the rest, and is taken to be the one that is left over when all O are matched to the perfect film's sites by the least movement. At 0 two O are bonded, as a peroxide. The first starts lay within about 3.5 Å of the chosen O, and were followed wherever they relaxed to. The charge −1, which has one hole within 4.2 Å of the added O, was searched from their forms. A single hole counts as trapped if two atoms have at least 0.45 of its spin in r²SCAN, by Hirshfeld's moments. r²SCAN tends to spread a hole, and to distort the film too little about it. It may find none where a hybrid would, and the hybrids' single points may bind one too weakly. That, or a missed form, would make the correlation energy U too low. So a hole was also relaxed in HSE06 directly, with the metals pushed back from one O near the defect, and the spin set there. It began from r²SCAN's lowest minimum, or from the form with no hole, and r²SCAN's starts may include its result. In \"HSE06, relaxed\", levels and comparisons between sites take the lower of the two forms, unless that hole went over 4.2 Å away. Where it's over 0.1 eV the lower, those comparisons leave out the other methods' values that involve this charge, as a film's means always do. They leave out those values in every method where HSE06's hole didn't stay at the defect, and r²SCAN's lies over 0.2 eV above one that spread or went elsewhere. A formation energy has the Fermi level at the same method's conduction edge, counts O from ½O₂ at rest, and has Kumagai and Oba's correction for a charge's images. A level (q/q′) is the Fermi level at which those charges' lowest forms tie. Unless they say otherwise, levels are counted from the same method's conduction edge in the perfect cell, with its atoms at rest, so a positive one is in the band. The valence edge is that cell's highest filled level, and a level under it means that the holes would rather be in the band. Two charges' forms may lie at different places, and what is calculated from both then includes the energy of that move. A site that has no such form, as one that traps nothing, has no value. Two sites that lead to one form count once. The methods share their sites, so they can agree on a difference that is only the sites' scatter. At 30 sites of ten such defects in three compositions, r²SCAN's search was repeated with up to twice the starts and other random shakes. Of their 55 forms, 51 kept their energy within 0.05 eV. The other four differed by 0.3 to 0.5 eV (20 to 35% of r²SCAN's mean gap), two each way, so a search can miss a lower form. In cells four times as large, relaxed again in r²SCAN at the lower cutoff and with no new search, 55 formation energies moved by 0.13 eV, and 39 levels by 0.12 (root mean squares; both about 9% of that gap). Those of charged added O, of two holes and of two trapped electrons moved by up to 0.5. At the same structures, 16 r²SCAN levels differed in VASP by 0.04 eV, and 47 formation energies by 0.08 (root mean squares; 3 and 6% of that gap). From each method's conduction edge, 27 two-electron levels of added O, and of N, F or Cl in an O's place, lay on average 0.60 eV higher in r²SCAN than in the RPA with G₀W₀'s edge, and 0.42 higher in HSE06 (20 and 14% of G₀W₀'s gap). DD-PBE0's and HISS's differed from the RPA's by 2 and 4% of it (root mean squares). No energy or level of this defect in an amorphous film was compared with a measurement, so those and their trends with composition are unchecked. We found no sound measured energy of a peroxide of In, Ga or Zn. In crystals, the enthalpies of making Li₂O₂, SrO₂ and BaO₂ from their metals' oxides and O₂ were compared with measured ones, at 298 K and with r²SCAN's harmonic modes. HSE06's were too high by 0.29 eV for each added O (a root mean square; 49% of their size), which misses our bar of 0.2 eV, DD-PBE0's by 49%, HISS's by 41% and r²SCAN's by 27%. HSE06's changes between metals were off by 17% of the measured changes, within our bar of 50%. HSE06's gap of amorphous InGaZnO₄ is 21% under measured ones, and DD-PBE0's and HISS's are 8 to 9% over."], "members": [{"member": "In:Ga:Zn = 0:2:1, cooled at 10 K/ps", "note": "Over 14 of 16 sites, with a standard error of about 0.07. Hops were searched at 16 sites, which lets a form settle lower.", "HSE06, relaxed": -0.21}, {"member": "In:Ga:Zn = 1:2:1, cooled at 10 K/ps", "note": "Over 15 of 16 sites, with a standard error of about 0.07. Hops were searched at 16 sites, which lets a form settle lower.", "HSE06, relaxed": 0.18}, {"member": "In:Ga:Zn = 3:2:1, cooled at 10 K/ps", "note": "Over 14 of 16 sites, with a standard error of about 0.04. Hops were searched at 16 sites, which lets a form settle lower.", "HSE06, relaxed": 0.42}]}, {"quantity": "the mean over sites of the formation energy at charge −2, in eV", "methods_and_checks": ["Plane-wave PAW DFT in our DFT code, in periodic amorphous cells of about 72 metal atoms that a learned potential quenched and r²SCAN relaxed. r²SCAN found the structures, and the hybrids are single points there. DD-PBE0 has 1/ε∞ of exact exchange, and HISS is a double range-separated hybrid. Each site is an O that was chosen at random, apart from its cell's others. \"HSE06, relaxed\" is no single point, but has each structure converged again in HSE06. At each charge DFT relaxed starting structures about the site. Where a first round of those gave a form of the wanted sort, with an even number of electrons, a learned potential proposed more. The lowest form of that sort was taken, which needn't be the lowest in the cell. Where hops were searched, it then settled, step by step, into any lower minimum that it reaches with its charge kept, either over less than 0.2 eV or, if that minimum is no hop away, by a way no higher than its lowest hop. The film wasn't annealed about it. At −2 the added O is an oxide ion like the rest, and is taken to be the one that is left over when all O are matched to the perfect film's sites by the least movement. At 0 two O are bonded, as a peroxide. The first starts lay within about 3.5 Å of the chosen O, and were followed wherever they relaxed to. The charge −1, which has one hole within 4.2 Å of the added O, was searched from their forms. A single hole counts as trapped if two atoms have at least 0.45 of its spin in r²SCAN, by Hirshfeld's moments. r²SCAN tends to spread a hole, and to distort the film too little about it. It may find none where a hybrid would, and the hybrids' single points may bind one too weakly. That, or a missed form, would make the correlation energy U too low. So a hole was also relaxed in HSE06 directly, with the metals pushed back from one O near the defect, and the spin set there. It began from r²SCAN's lowest minimum, or from the form with no hole, and r²SCAN's starts may include its result. In \"HSE06, relaxed\", levels and comparisons between sites take the lower of the two forms, unless that hole went over 4.2 Å away. Where it's over 0.1 eV the lower, those comparisons leave out the other methods' values that involve this charge, as a film's means always do. They leave out those values in every method where HSE06's hole didn't stay at the defect, and r²SCAN's lies over 0.2 eV above one that spread or went elsewhere. A formation energy has the Fermi level at the same method's conduction edge, counts O from ½O₂ at rest, and has Kumagai and Oba's correction for a charge's images. A level (q/q′) is the Fermi level at which those charges' lowest forms tie. Unless they say otherwise, levels are counted from the same method's conduction edge in the perfect cell, with its atoms at rest, so a positive one is in the band. The valence edge is that cell's highest filled level, and a level under it means that the holes would rather be in the band. Two charges' forms may lie at different places, and what is calculated from both then includes the energy of that move. A site that has no such form, as one that traps nothing, has no value. Two sites that lead to one form count once. The methods share their sites, so they can agree on a difference that is only the sites' scatter. At 30 sites of ten such defects in three compositions, r²SCAN's search was repeated with up to twice the starts and other random shakes. Of their 55 forms, 51 kept their energy within 0.05 eV. The other four differed by 0.3 to 0.5 eV (20 to 35% of r²SCAN's mean gap), two each way, so a search can miss a lower form. In cells four times as large, relaxed again in r²SCAN at the lower cutoff and with no new search, 55 formation energies moved by 0.13 eV, and 39 levels by 0.12 (root mean squares; both about 9% of that gap). Those of charged added O, of two holes and of two trapped electrons moved by up to 0.5. At the same structures, 16 r²SCAN levels differed in VASP by 0.04 eV, and 47 formation energies by 0.08 (root mean squares; 3 and 6% of that gap). From each method's conduction edge, 27 two-electron levels of added O, and of N, F or Cl in an O's place, lay on average 0.60 eV higher in r²SCAN than in the RPA with G₀W₀'s edge, and 0.42 higher in HSE06 (20 and 14% of G₀W₀'s gap). DD-PBE0's and HISS's differed from the RPA's by 2 and 4% of it (root mean squares). No energy or level of this defect in an amorphous film was compared with a measurement, so those and their trends with composition are unchecked. We found no sound measured energy of a peroxide of In, Ga or Zn. In crystals, the enthalpies of making Li₂O₂, SrO₂ and BaO₂ from their metals' oxides and O₂ were compared with measured ones, at 298 K and with r²SCAN's harmonic modes. HSE06's were too high by 0.29 eV for each added O (a root mean square; 49% of their size), which misses our bar of 0.2 eV, DD-PBE0's by 49%, HISS's by 41% and r²SCAN's by 27%. HSE06's changes between metals were off by 17% of the measured changes, within our bar of 50%. HSE06's gap of amorphous InGaZnO₄ is 21% under measured ones, and DD-PBE0's and HISS's are 8 to 9% over."], "members": [{"member": "In:Ga:Zn = 0:2:1, cooled at 10 K/ps", "note": "Over 14 of 16 sites, with a standard error of about 0.10. Hops were searched at 16 sites, which lets a form settle lower.", "r²SCAN": -1.92, "HSE06": -2.2, "DD-PBE0": -3.33, "HISS": -3.06, "HSE06, relaxed": -2.24}, {"member": "In:Ga:Zn = 1:2:1, cooled at 10 K/ps", "note": "Over 15 of 16 sites, with a standard error of about 0.09. Hops were searched at 16 sites, which lets a form settle lower.", "r²SCAN": -1.25, "HSE06": -1.46, "DD-PBE0": -2.38, "HISS": -2.39, "HSE06, relaxed": -1.52}, {"member": "In:Ga:Zn = 3:2:1, cooled at 10 K/ps", "note": "Over 15 of 16 sites, with a standard error of about 0.07. Hops were searched at 16 sites, which lets a form settle lower.", "r²SCAN": -0.7, "HSE06": -0.82, "DD-PBE0": -1.58, "HISS": -1.79, "HSE06, relaxed": -0.9}], "agreement": {"margin": 0.14, "all methods": {"on_each_member's_sign": {"agree": 3, "disagree": 0}, "on_each_pair's_order": {"agree": 3, "disagree": 0}}, "HSE06 against r²SCAN": {"on_each_member's_sign": {"agree": 3, "disagree": 0}, "on_each_pair's_order": {"agree": 3, "disagree": 0}, "mean_difference": -0.203, "mean_absolute_difference_as_percent_of_the_mean_size": 15.8, "mean_absolute_difference_in_changes_between_members_as_percent_of_their_mean_size": 13.1}, "DD-PBE0 against r²SCAN": {"on_each_member's_sign": {"agree": 3, "disagree": 0}, "on_each_pair's_order": {"agree": 3, "disagree": 0}, "mean_difference": -1.14, "mean_absolute_difference_as_percent_of_the_mean_size": 88.4, "mean_absolute_difference_in_changes_between_members_as_percent_of_their_mean_size": 43.4}, "HISS against r²SCAN": {"on_each_member's_sign": {"agree": 3, "disagree": 0}, "on_each_pair's_order": {"agree": 3, "disagree": 0}, "mean_difference": -1.12, "mean_absolute_difference_as_percent_of_the_mean_size": 87.1, "mean_absolute_difference_in_changes_between_members_as_percent_of_their_mean_size": 4.1}, "HSE06, relaxed against r²SCAN": {"on_each_member's_sign": {"agree": 3, "disagree": 0}, "on_each_pair's_order": {"agree": 3, "disagree": 0}, "mean_difference": -0.263, "mean_absolute_difference_as_percent_of_the_mean_size": 20.4, "mean_absolute_difference_in_changes_between_members_as_percent_of_their_mean_size": 9.8}}}]}